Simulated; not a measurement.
{"material": "amorphous HfSiO₄", "defect": "interstitial Na", "method": "These results are calculated by density functional theory, in the hybrid HSE06 unless a key names another functional. The film is modelled by 6 periodic cells, with no surface, which were chosen from 8 for a low energy, a wide gap and few dangling bonds. First the learned potential PET-MAD-S 1.6 quenched them from the melt at about 70 K/ps, with springs to keep hot anions from pairing. r²SCAN then aged each by keeping whichever of over 100 local disturbances lowered it, and r²SCAN+rVV10 relaxed it to zero stress. Plain r²SCAN then relaxed its atoms once more. Each site is a random hollow of a cell. The film only relaxes about the defect, and isn't melted or annealed with it, so an impurity that was there during growth may be bonded otherwise. The search can move the defect by a bond or more, and to another place at each charge. Our plane-wave PAW DFT code relaxed each charge at fixed volume and spin, first in r²SCAN (500 eV) from distorted starts and from the neighbouring charges' structures, and then in HSE06 (450 eV) from the best of those, at Γ. Spin–orbit coupling and zero-point motion are left out. Charged cells have Kumagai and Oba's correction, and vertical levels that of Gake et al., both in our own code, with the film's dielectric constants from perturbation theory in r²SCAN, at Γ in one to three of its cells.", "known_error": "In our tests, mostly on vacancies, H and main-group guests in oxides and nitrides, a site's thermodynamic level in HSE06 moved by 0.05 eV in VASP at the same structures (root mean square), by 0.2 in a cell four times as large, and by 0.2 with 60% more starts, which moved a mean of six sites by 0.1. Most hardly moved, and a few by 1 eV or more. Those starts moved HSE06's vertical levels by 0.4 eV, and formation energies in both HSE06 and r²SCAN by 0.2, apart from two sites in Si₃N₄. Where we compared them, HSE06's gaps of such cells lay from about 1.5 eV under measured ones (SiO₂ and AlN) to about 1 over (Nb₂O₅), so whether a level near an edge is in a real film's gap isn't settled.", "check_against_measurements": "In HSE06, eleven vertical levels in amorphous oxides were 0.9 eV from measured absorption, photoemission and detrapping energies (root mean square), which misses our bar of 0.6, though an absorption also has the attraction that these leave out. The error in a change was 1.2 eV, against 2.1 for predicting none. HSE06's thermodynamic levels in two silicate glasses failed against redox potentials in melts: under 80% of pairs were in order, and changes were worse than predicting none. A melt compensates each charge and these cells don't, and the errors follow the defect's charge, by about 1 eV for each unit.", "definitions": "A level is the Fermi level at which two relaxed charges are equal in energy, whatever barrier lies between them. A vertical level keeps the atoms of its first charge, and has no attraction between electron and hole. Each method's edges are its own highest filled and lowest empty levels of the same cell with nothing added. They can be tail states, and they and the film's own traps can lie on the miscoordinated atoms that a fast quench leaves. U is the level at which a charge gains an electron less that at which it loses one. It is given only at sites where every carrier is on or beside the defect, and the spin on the Na changes in both steps with no bond between anions made or broken, so its mean needn't be the difference of the mean levels. A carrier counts as spread if under about half of it lies in a sphere of 15 atoms' volume. So small a cell can't hold a shallow, hydrogen-like state. A state with no unpaired electron is spin-restricted. Each method has its own state of each charge, which is the lowest that it found, except that one with a spread carrier has to be 0.7 eV lower to count, and one with a carrier trapped elsewhere 0.5 eV. Charges that weren't tried can be lower, as the film itself can trap further carriers. A bond is any contact within 0.45 Å of the covalent radii's sum that no third atom bridges at over 80°. Formation energies have the Fermi level at the method's own valence edge, and exchange atoms with bcc Na. They leave out what the glass itself gained, where undoing the defect shows a gain. If the Na held all the change, its formal valence would be the charge.", "charges_tried": ["+1", "0"], "sites": 6, "levels": [{"charges": "+1/0", "above_valence_edge_in_hse06_ev": {"mean": 5.09, "standard_deviation": 0.17, "sites": 6}, "below_conduction_edge_in_hse06_ev": {"mean": 0.84, "standard_deviation": 0.14, "sites": 6}, "above_valence_edge_by_site_in_hse06_ev": [4.89, 5.26, 5.1, 5.12, 5.28, 4.91], "above_valence_edge_in_r2scan_ev": {"mean": 4.21, "standard_deviation": 0.15, "sites": 6}, "notes_on_hse06": ["At all 6 sites a carrier lies mainly on the film's atoms beyond the defect's first neighbours at charge 0, in a trap that the film has anyway or that the defect made."]}], "states_in_hse06": [{"charge": "+1", "sites_where_it_is_the_lowest_of_the_charges_tried_somewhere_in_the_gap": 6, "sites_by_unpaired_electrons": {"0": 6}, "bonds_of_the_added_Na": {"O": {"mean_number": 4.8, "mean_length_angstrom": 2.43}}, "formation_energy_in_r2scan_ev": {"mean": -4.57, "standard_deviation": 1.0, "sites": 6}}, {"charge": "0", "sites_by_where_its_carriers_lie": {"some trapped elsewhere in the film": 6}, "sites_where_it_is_the_lowest_of_the_charges_tried_somewhere_in_the_gap": 6, "sites_by_unpaired_electrons": {"1": 6}, "sites_by_element_with_most_spin": {"Hf": 6}, "spin_on_the_added_Na_where_the_state_has_unpaired_electrons": {"mean": 0.0, "standard_deviation": 0.0, "sites": 6}, "bonds_of_the_added_Na": {"O": {"mean_number": 4.7, "mean_length_angstrom": 2.4}}, "formation_energy_in_r2scan_ev": {"mean": -0.36, "standard_deviation": 1.07, "sites": 6}}], "film": {"cells": 6, "atoms_in_a_cell": {"Hf": 18, "O": 72, "Si": 18}, "atoms_of_all_its_cells_by_number_of_bonds_in_r2scan": {"Hf": {"5": 20, "6": 59, "7": 25, "8": 4}, "O": {"2": 219, "3": 196, "4": 17}, "Si": {"4": 107, "5": 1}}, "density_in_r2scan_rvv10_g_per_cm3": 5.42, "static_dielectric_constant_in_r2scan": 9.19, "electronic_dielectric_constant_in_r2scan": 3.09, "gap_in_hse06_ev": 5.94, "gap_in_r2scan_ev": 4.77, "cells_found_to_trap_one_hole_stably_with_nothing_added_in_hse06": "6 of 6", "level_of_that_hole_above_valence_edge_in_hse06_ev": {"mean": 0.82, "standard_deviation": 0.19, "sites": 6}, "cells_found_to_trap_one_electron_stably_with_nothing_added_in_hse06": "6 of 6", "level_of_that_electron_above_valence_edge_in_hse06_ev": {"mean": 5.36, "standard_deviation": 0.13, "sites": 6}}, "run_times": ["a batch of r²SCAN relaxations in our DFT code, 51 runs (108 to 109 atoms): 13 to 909 s each on 16 vCPUs (AMD EPYC).", "a batch of HSE06 relaxations in our DFT code, 24 runs (108 to 109 atoms): 51 to 700 s each on 16 vCPUs (AMD EPYC, Intel Xeon)."]}